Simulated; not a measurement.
{"formula": "La3Cu2Zn2Si4", "space_group": "Immm", "property": "optical response and colour of a metal", "method": {"name": "r²SCAN", "program": "dft", "known_error": "In our tests on 21 metals, its reflectance near 633 nm missed the measured one by 4 percentage points in the median, but by 19 to 28 in copper, TiN and AuAl₂, and in an earlier test by 38 in VN."}, "notes": ["The spectrum is that of independent particles, without local fields or spin–orbit coupling. The free electrons' damping isn't calculated, but taken as 0.1 eV. The transitions between bands are smeared by 0.1 eV, and their lifetimes, which would smooth peaks and dips, are left out.", "A reflectance is a flat surface's at normal incidence, and the colour is that of its mirror reflection in daylight. They and ε are means over polarisations. The film is free-standing and has that mean ε, and the sunlight is AM1.5G. The sphere is far smaller than the wavelength, and a value for a range is a mean over photon energy. The dip is the lowest clear local minimum from 390 to 750 nm, and its place is only rough.", "r²SCAN misplaces the f levels of La, so the transitions from or to them are unreliable.", "The lowest plasmon is taken as the first energy at which ε₁ rises through zero with an ε₂ under 2, or under 5 if that zero is sharp. The strongest peak of energy loss can lie far higher. Over 8 eV ε₁ often grazes zero, so the plasmon can be many eV wide, and another zero could have counted. Its energy hasn't been tested against measurement."], "values": {"unscreened_plasma_energy_of_free_electrons_eV": 2.84, "least_unscreened_plasma_energy_over_polarisations_eV": 2.31, "polarisation_of_plasmon_and_onset": "along a", "lowest_plasmon_eV": 13.88, "interband_onset_eV": null, "reflectance_percent": {"450 nm": 50, "550 nm": 51, "633 nm": 48, "650 nm": 48}, "permittivity_at_633_nm": {"ε1": 9.7, "ε2": 19}, "dip_in_reflectance": {"wavelength_nm": 700, "reflectance_percent": 47}, "interband_ε2": {"0.5 eV": 32, "0.75 eV": 27, "1 eV": 22, "1.25 eV": 20, "1.5 eV": 19, "2 eV": 20, "3 eV": 16, "5 eV": 8.6}, "colour_CIELAB": {"L*": 76, "a*": -1, "b*": 0, "C*": 1}, "sunlight_absorbed_by_an_opaque_piece_percent": 49, "daylight_through_a_10_nm_film_percent": 22, "width_of_hyperbolic_range_eV": 0.0, "absorption_of_a_small_sphere_in_water_um2_per_um3": {"400 to 700 nm": 12, "700 to 1350 nm": 5.3}, "mean_interband_ε2_from_800_to_2500_nm": 24}, "structure": {"cell": {"a": 4.2, "b": 4.277, "c": 24.493}, "sites": [["La", "2a", 0, 0, 0], ["La", "4j", 0.5, 0, 0.146], ["Cu", "4j", 0.5, 0, 0.4055], ["Zn", "4i", 0, 0, 0.2501], ["Si", "4i", 0, 0, 0.4505], ["Si", "4j", 0.5, 0, 0.3092]], "relaxed_in": "r²SCAN", "starting_structure": "a calculated one from the Open Quantum Materials Database"}, "ground_state": {"method": "r²SCAN", "program": "dft", "energy_above_hull_meV_per_atom": 25, "magnetic_order": "none"}, "notes_on_the_results": {"notes": ["The free electrons' plasma energy is 2.84 eV (3.3 along a, 2.8 along b and 2.3 along c). The plasmon is given for light polarised along a, where the crystal conducts best. That polarisation's ε₁ first rises through zero at 0.73 eV, but with an ε₂ of 21 that is too damped to count as a plasmon. The lowest zero that is sharp, or has little loss, is the plasmon at 13.88 eV.", "For light polarised along a, the ε₂ of the transitions between bands is already over 1 at 0.3 eV, the lowest energy that is looked at, so no onset is given. A clear window, in which it stays under 1 just above the plasmon, is looked for only where the plasmon lies under 5 eV.", "At 633 nm, depending on the polarisation, it reflects 46% along a, 49% along b and 49% along c, a contrast of 4 points by the unrounded values.", "The absorption of a small sphere of it in water has no strong, clear peak between 0.5 and 5 eV, but rises to 60 μm² per μm³ by 5 eV. The sphere's plasmon needs ε₁ near −3.5 and a small ε₂.", "From 2.66 eV to 3.69 eV, ε₁ is negative for one polarisation and positive for another, and that is the widest of several such stretches. But to count as hyperbolic it has to be larger in size than ε₂ in both, and no such range is 0.05 eV wide. Within that stretch it comes nearest at 2.94 eV, where ε is 0.86 + 17i along a, 1.1 + 17i along b and −1.1 + 15i along c."]}, "run_times": {"this_property": ["r²SCAN single point with independent-particle optics (11 atoms, 288 k-points, 156 bands, k·p interpolation between the k-points): 2.6 min on 4 vCPUs (AMD EPYC)."]}}